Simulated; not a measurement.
{"formula": "GaSbS3", "space_group": "Pnma", "property": "Seebeck coefficient against doping and temperature", "of": {"carriers": "electrons"}, "method": {"name": "Boltzmann equation at a constant relaxation time, on r²SCAN's bands with spin–orbit coupling and without rVV10", "program": "The DFT code and BoltzTraP2 26.3.1", "known_error": "In our only tests with gaps over 1 eV in r²SCAN, on three oxides and TiCoSb, whose gaps reach 2.2 eV, it fell short of all 14 measured coefficients, typically by a third. Our checks add no k-points between the lines that a note describes, so a value can occasionally be off by several times what they show, above all where many bands cross near an edge, as in a supercell."}, "notes": ["Each mass is that of one parabolic band with as many electrons and the same conductivity or Seebeck coefficient.", "The values without an axis are for grains of all orientations side by side.", "While one sign of carrier conducts, the coefficient depends on how the relaxation time changes with energy, and not on its length. The second set of values has scattering in proportion to the density of states, which in doped crystals missed measurements by more, nearly always falling short, and sometimes had the wrong sign.", "The highest power factor is sought among the dopings of 10¹⁷ to 10²¹ per cm³ that give the coefficient the carriers' own sign, and leave the Fermi level within 0.5 eV of the gap.", "Doping only moves the Fermi level in the static crystal's bands, which is crude at 10²¹ per cm³. Phonon drag and polarons are left out, and whether the crystal can be so doped or so heated isn't calculated.", "The remaining notes are on the crystal's structure and ground state.", "The gap in r²SCAN+rVV10 is typically 20 to 30% too narrow, by our tests."], "structure": {"cell": {"a": 9.093, "b": 3.841, "c": 13.016}, "sites": [["Ga", "4c", 0.0933, 0.25, 0.0738], ["Sb", "4c", 0.0237, 0.25, 0.6284], ["S", "4c", 0.0529, 0.25, 0.8974], ["S", "4c", 0.148, 0.25, 0.462], ["S", "4c", 0.277, 0.25, 0.1863]], "relaxed_in": "r²SCAN+rVV10", "starting_structure": "a guess, made by putting other elements into another crystal's structure, and relaxing or resizing it with learned potentials"}, "values": {"net_doping_per_cm3": [1e+18, 1e+19, 1e+20, 1e+21], "seebeck_coefficient_microvolt_per_K": {"300 K": [-452, -258, -99, -30], "600 K": [-550, -354, -173, -55], "900 K": [-611, -414, -225, -79]}, "seebeck_coefficient_with_scattering_by_density_of_states_microvolt_per_K": {"300 K": [-400, -209, -61, -18], "600 K": [-492, -296, -120, -30], "900 K": [-549, -352, -167, -41]}, "seebeck_coefficient_by_axis_microvolt_per_K": {"a": {"300 K": [-446, -252, -88, -26], "600 K": [-534, -337, -154, -45], "900 K": [-589, -392, -203, -65]}, "b": {"300 K": [-451, -257, -98, -34], "600 K": [-551, -355, -176, -66], "900 K": [-617, -420, -233, -93]}, "c": {"300 K": [-465, -272, -116, -27], "600 K": [-572, -375, -192, -49], "900 K": [-628, -430, -238, -70]}}, "conductivity_over_relaxation_time_1e18_per_ohm_m_s": {"300 K": [0.038, 0.37, 3.4, 29], "600 K": [0.034, 0.34, 3.3, 29], "900 K": [0.032, 0.32, 3.1, 28]}, "conductivity_over_relaxation_time_by_axis_1e18_per_ohm_m_s": {"a": {"300 K": [0.045, 0.44, 3.8, 22], "600 K": [0.038, 0.37, 3.3, 22], "900 K": [0.032, 0.32, 3.0, 21]}, "b": {"300 K": [0.043, 0.42, 3.8, 36], "600 K": [0.039, 0.39, 3.7, 36], "900 K": [0.037, 0.37, 3.6, 36]}, "c": {"300 K": [0.025, 0.25, 2.7, 29], "600 K": [0.027, 0.27, 2.8, 28], "900 K": [0.028, 0.28, 2.8, 26]}}, "undoped_seebeck_coefficient_microvolt_per_K": {"900 K": -396}, "undoped_seebeck_coefficient_with_scattering_by_density_of_states_microvolt_per_K": {"900 K": -888}, "undoped_seebeck_coefficient_by_axis_microvolt_per_K": {"a": {"900 K": -654}, "b": {"900 K": -68}, "c": {"900 K": -758}}, "undoped_conductivity_over_relaxation_time_1e18_per_ohm_m_s": {"900 K": 0.00039}, "undoped_conductivity_over_relaxation_time_by_axis_1e18_per_ohm_m_s": {"a": {"900 K": 0.00033}, "b": {"900 K": 0.00057}, "c": {"900 K": 0.00028}}, "undoped_carriers_of_each_sign_per_cm3": {"900 K": 8700000000000000.0}, "fermi_level_above_the_conduction_band_bottom_eV": {"300 K": [-0.07, -0.01, 0.1, 0.4], "600 K": [-0.2, -0.08, 0.07, 0.39], "900 K": [-0.35, -0.17, 0.03, 0.38]}, "conductivity_mass_in_electron_masses": {"300 K": [0.75, 0.76, 0.82, 0.96], "600 K": [0.82, 0.82, 0.86, 0.99], "900 K": [0.87, 0.87, 0.9, 1.0]}, "seebeck_mass_in_electron_masses": {"300 K": [0.72, 0.73, 0.77, 0.99], "600 K": [0.78, 0.78, 0.82, 0.93], "900 K": [0.83, 0.83, 0.86, 0.91]}, "highest_power_factor_over_relaxation_time_1e10_W_per_m_K2_s": {"300 K": 3.5, "600 K": null, "900 K": 20}, "doping_at_that_power_factor_per_cm3": {"300 K": 6e+19, "600 K": null, "900 K": 4e+20}, "seebeck_coefficient_at_that_power_factor_microvolt_per_K": {"300 K": -132, "600 K": null, "900 K": -126}, "with_a_coefficient_of_at_least_100_microvolt_per_K": {"highest_power_factor_over_relaxation_time_1e10_W_per_m_K2_s": {"600 K": 11}, "doping_at_that_power_factor_per_cm3": {"600 K": 3e+20}, "seebeck_coefficient_at_that_power_factor_microvolt_per_K": {"600 K": -102}}, "gap_of_these_bands_eV": 1.65}, "ground_state": {"method": "r²SCAN+rVV10", "program": "dft", "energy_above_hull_meV_per_atom": 33, "magnetic_order": "none"}, "notes_on_the_results": {"notes": ["The bands have a gap of 1.65 eV, against a gap of 1.68 eV without spin–orbit coupling.", "The sums count the calculated bands' states within 1.2 eV of the band edges, with BoltzTraP2's limit on the Fermi function's argument (fd._FD_XMAX) set to 60. For the second set, our script finds the mean squared velocity at each energy in bins of 0.005 meV, on up to eight randomly shifted k-meshes.", "BoltzTraP2 interpolated the bands from 727 k-points that symmetry leaves distinct, and misses further points near the edges by about 2 meV. The crystal's lattice planes lie up to 13.0 Å apart, so each k-point near a band edge was put on a line of 16 across the zone, at right angles to those planes. As a check, the sums were repeated with lines of half as many, and with a Fourier series that is smoother from one line to the next, each time with other random shifts. That changes the given tables of Seebeck coefficients and conductivities by 5% or less, with a coefficient's size taken as at least 86 μV/K and at most 500. Any that it changes by over 5%, or doesn't give, is null, as is an axis's coefficient wherever its conductivity is. So is any mass or power factor that rests on one, or itself changes by over 10%, or whose best doping isn't settled.", "The undoped values hang on the gap, and the coefficient above all on the assumption that electrons and holes have the same relaxation time. At 900 K they hold only for a perfect crystal, since a real one's defects can outnumber so few carriers. At 300 and 600 K so few carriers cross the gap that they aren't given."]}, "run_times": {"this_property": ["r²SCAN single point, 2 runs (20 atoms): 16 s (20 k-points) and 25 s (84 k-points) on 4 vCPUs (AMD EPYC).", "r²SCAN single point with band energies (20 atoms, 20 k-points, bands at 67 k-points): 12 s on 16 vCPUs (AMD EPYC).", "r²SCAN single point with band energies, 2 runs (20 atoms, 20 k-points): 17 s (bands at 12 k-points) and 17 s (bands at 7 k-points) on 4 vCPUs (AMD EPYC).", "r²SCAN+SOC single point with band energies, 4 runs (20 atoms, 20 k-points): from 28 s (bands at 9 k-points) to 1.8 min (bands at 91 k-points) on 16 vCPUs (Intel Xeon), summing to 4.4 min.", "r²SCAN+SOC single point with band energies, 3 runs (20 atoms, 20 k-points): from 3.9 min (bands at 176 k-points) to 5.0 min (bands at 177 k-points) on 16 vCPUs (Intel Xeon), summing to 13 min.", "BoltzTraP2, band interpolation and Boltzmann transport, 3 runs (20 atoms, 17 bands): from 18 s to 25 s (both of those: 727 irreducible k-points) on 4 vCPUs (AMD EPYC), summing to 65 s.", "Together these used 4.9 vCPU-hours."]}}